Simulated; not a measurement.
{"formula": "Zn3Se2S", "space_group": "Cc", "property": "point defect", "of": {"defect": "F on S's site"}, "method": {"name": "r²SCAN supercell at one k-point, searched from several starting structures in PBEsol, corrected for its size, and set against HSE06's band edges", "program": "VASP 6.6.1, with our DFT code for the band edges and the permittivity, and pydefect 0.10.1 for the correction"}, "notes": ["Charges from +1 to −1 were calculated, in a supercell of 48 atoms whose images lie 10.4 Å apart. There, at one mean-value k-point, away from Γ, VASP relaxed twelve defect structures with PBEsol, and then, with r²SCAN, the best at each charge that the defect held. A relaxation stops, often at its first step in the second functional, once it is predicted to gain under 4 meV more in the first or 8 meV in the second, and that gain is counted. One that runs out of steps may have up to 50 meV left. The size correction (after Kumagai and Oba) uses a static permittivity of 9.2.", "The remaining notes are on the crystal's structure and ground state.", "The gap in r²SCAN is typically 20 to 30% too narrow, by our tests."], "caution": "Some of these results are doubtful; see the notes after them.", "structure": {"cell": {"a": 6.825, "b": 11.823, "c": 6.822, "beta": 109.44}, "sites": [["Zn", "4a", 0, 0.0775, 0], ["Zn", "4a", 0.0034, 0.2432, 0.513], ["Zn", "4a", 0.0186, 0.4165, 0.0135], ["Se", "4a", 0.3817, 0.084, 0.1335], ["Se", "4a", 0.3826, 0.2521, 0.6334], ["S", "4a", 0.3823, 0.4187, 0.1342]], "relaxed_in": "r²SCAN", "starting_structure": "a calculated one from the Alexandria database"}, "values": {"host_band_gap_eV": 2.67, "stable_charges": [1, -1], "transition_levels": [{"charges": "+1/-1", "above_valence_band_eV": 2.11, "below_conduction_band_eV": 0.56}], "formation_energy_with_fermi_level_at_valence_band_top_eV": {"+1": -0.29, "0": 2.2, "-1": 3.93}, "formation_energy_with_fermi_level_in_mid_gap_eV": 1.04, "growth_for_these_energies": {"favours_the_defect": "most", "chemical_potentials_from_elements_at_0_K_eV": {"F": -3.89, "S": -1.96}, "in_equilibrium_with": ["the phases into which the crystal would decompose, in its place", "elemental Zn", "solid ZnS from the Materials Project", "solid ZnF₂ from the Materials Project"]}, "capture_of_a_carrier": {"charge_before": -1, "captures": "hole", "zero_phonon_line_eV": 1.73, "relaxation_energy_eV": 0.72, "mean_phonon_energy_meV": null, "huang_rhys_factor": null, "classical_barrier_to_nonradiative_capture_eV": null, "emission_peak_if_radiative_eV": 1.01, "emission_width_at_300_K_eV": 0.47}}, "ground_state": {"method": "r²SCAN", "program": "our DFT code", "energy_above_hull_meV_per_atom": 5, "magnetic_order": "none"}, "notes_on_the_results": {"notes": ["Aligned by the mean electrostatic potential, HSE06's valence-band top lies 0.36 eV below r²SCAN's, and its conduction-band bottom 0.21 eV above r²SCAN's, whose gap is 2.10 eV with the supercell's settings. Unless it is said below, a deep level stays put while those edges move, so its depth changes by that edge's shift.", "The level (+1/−1) takes more than one electron at once (negative U), and there the charge 0 lies 0.38 eV higher.", "At a charge of +1, it has 3 Zn at 2.11 to 2.36 Å, where S had 4 Zn at 2.35 Å (of which 1 Zn is now 3.50 Å away), and lies 0.5 Å off the site. At a charge of −1, it has 2 Zn at 1.99 Å, where S had 4 Zn at 2.35 Å (of which 2 Zn are now 2.85 Å away), and lies 1.1 Å off the site, and 2 Zn atoms have moved 0.6 to 0.8 Å towards the defect's site.", "These energies put the crystal 5 meV per atom above its competing phases of other formulas, which is within the functional's error, so it is taken as level with them, which narrows the chemical potentials' range or fixes them.", "At a charge of −1 the defect can capture a hole from the valence-band top, which frees 1.73 eV. The atoms then rearrange, by 12.2 amu^½ Å in mass-weighted distance, and give 0.72 eV to phonons, so the emission peaks at 1.01 eV. Of that relaxation, 0.10 eV is the correction for the cell's size, mostly for the ions' polarisation beyond it. The motion and its forces are only those within the cell. An atom moves by 1.5 Å or more, so that distance is too long if a like site lies nearer. By the forces that set off that motion, the phonons' mean energy is 21 meV, and so the Huang–Rhys factor is 34. That makes the band 0.29 eV wide at half its height in the cold, and 0.47 eV at 300 K. The two states' parabolas cross 0.35 eV up, which is the classical barrier to capture without light. Any error in HSE06's gap passes into these energies. This capture is at the level (0/−1), 1.73 eV above the valence-band top and 0.94 eV below the conduction-band bottom. That isn't among the levels above, since the state at a charge of 0 misses being stable by 0.38 eV where it comes nearest. In that state, with one unpaired electron and 35% of the atoms' spin on one Zn, it has 3 Zn at 2.10 to 2.21 Å, where S had 4 Zn at 2.35 Å (of which 1 Zn is now 2.90 Å away), and lies 0.7 Å off the site. One pair of parabolas doesn't describe so long a move, so the phonons' energy, the Huang–Rhys factor and the barrier can't be trusted. In our tests in GaN, this method's emission peaks were 0.15 to 0.9 eV too low.", "F₂ is taken as no richer than at 1000 K and 1 bar, and all else is at 0 K. With the Fermi level less than 0.29 eV above the valence-band top its energy is below zero, so it would form until it had pushed the Fermi level back.", "Only the nearest neighbours are listed, so longer bonds may be left out. HSE06 often makes so wide a gap too narrow, by a few tenths of an eV or, in the widest, by over 2 eV, so levels may lie further from one edge or both than is given, and one just inside the true gap may be missed. The edges' error also passes into the formation energies of charged states, and of those with a shallow or localised carrier."], "on_the_method": {"known_error": "Twenty donors' levels were 0.15 eV from measured ones on average, but the seven deeper than 0.1 eV were 0.4 off and the worst 1.4; formation energies were 0.5 eV off for Schottky and Frenkel pairs, nearly all in halides, and a like calculation of neutral oxygen vacancies was 0.8 eV off."}}, "run_times": {"this_property": ["Our DFT code, r²SCAN single point (12 atoms, 36 k-points): 8 s on 4 vCPUs (AMD EPYC 9R45).", "Our DFT code, HSE06 single point with band energies (12 atoms, 36 k-points, bands at 1 k-point): 87 s on 16 vCPUs (AMD EPYC).", "Our DFT code, r²SCAN single point with band energies (12 atoms, 80 k-points, bands at 4 k-points): 19 s on 4 vCPUs (Intel Xeon).", "Our DFT code, r²SCAN DFPT Γ-point phonons, permittivity and Born charges with their ground state (12 atoms, 4×4×4 k-mesh, 6×6×6 k-mesh for the density and further k-points of its own for the field's response): 2.6 min on 16 vCPUs (AMD EPYC).", "pydefect, finite-size charge corrections, 12 runs: 2 to 3 s each on 4 vCPUs (AMD EPYC), summing to 27 s.", "Its runs, timed or not, include those on the perfect crystal, and any on an element, but not those behind its hull of competing phases."]}}